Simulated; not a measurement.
{"formula": "La4Pd3Pt", "space_group": "Pmm2", "property": "relaxed structure and formation energy", "method": {"name": "r²SCAN", "program": "dft", "known_error": "On alloys and other crystals with few anions or none in our tests, it missed measured formation enthalpies by 0.05 eV per atom and volumes by 1.5% on average. Its competing phases and elements may have used any of our builds. Put on one zero, their energies agreed within 0.13 meV per atom in nine of ten, but about one magnetic run in fifty ended in another state."}, "notes": ["A learned potential took the relaxation's first steps, and DFT finished it. No distortion of lower symmetry was looked for, except any that an order of spins or orbitals brings, so the crystal may be unstable against one.", "The values with spin–orbit coupling rest on a further run, with no atom moved. All the others leave it out.", "The hull is built from a list of measured and predicted phases of these elements, in the same method. Most of those were relaxed by a learned potential and then loosely by DFT, which in a few left the potential's cell as it was.", "In our tests the cohesive energies of 22 transition metals missed by 0.4 eV per atom on average, and a compound carries its elements' errors in proportion.", "The states at the Fermi level are averaged over about 0.1 eV.", "A label such as La1 counts that element's sites, in the structure's order.", "The formation energy is relative to double hcp La, fcc Pd (ferromagnetic in r²SCAN, unlike the real metal; the moments lower that metal by about 10 meV per Pd atom) and fcc Pt.", "Our list of phases has no other structure of this formula, so none was compared."], "values": {"formation_energy_eV_per_atom": -0.955, "energy_above_hull_meV_per_atom": 1, "cohesive_energy_eV_per_atom": 5.17, "band_gap_eV": 0.0, "states_at_fermi_level_per_eV_per_atom": 0.71, "unenhanced_sommerfeld_coefficient_mJ_per_K2_per_mol_of_atoms": 1.67, "density_g_per_cm3": 8.7, "volume_Å3_per_atom": 25.52, "magnetic_order": "none", "formation_energy_with_spin_orbit_eV_per_atom": -0.946, "band_gap_with_spin_orbit_eV": 0.0, "states_at_fermi_level_with_spin_orbit_per_eV_per_atom": 0.71, "dimensions_of_bonding": 3, "is_polar": true, "nearest_neighbours_Å": {"La–Pt": 3.02, "Pd–Pd": 3.02, "Pd–Pt": 3.06, "La–Pd": 3.07}, "neighbours": {"La1": "3 Pd (1 at 3.08 and 2 at 3.19 Å), 4 Pt at 3.09 Å and 8 La (2 at 3.76, 4 at 3.96 and 2 at 3.97 Å)", "La2": "5 Pd (4 at 3.08 and 1 at 3.12 Å), 2 Pt at 3.16 Å and 8 La (2 at 3.76, 2 at 3.97 and 4 at 4.01 Å)", "La3": "7 Pd (1 at 3.07, 4 at 3.09 and 2 at 3.16 Å) and 8 La (2 at 3.80, 2 at 3.97 and 4 at 4.01 Å)", "La4": "1 Pt at 3.02 Å, 6 Pd (4 at 3.10 and 2 at 3.19 Å) and 8 La (2 at 3.80, 4 at 3.96 and 2 at 3.97 Å)", "Pd1 and Pd2": "2 Pd at 3.02 Å and 7 La at 3.08 to 3.19 Å", "Pd3": "2 Pt at 3.06 Å and 7 La (1 at 3.07, 4 at 3.08 and 2 at 3.19 Å)", "Pt": "7 La (1 at 3.02, 4 at 3.09 and 2 at 3.16 Å) and 2 Pd at 3.06 Å"}, "shortest_distances_of_other_pairs_Å": {"Pt–Pt": 3.97}, "lowest_mixture_of_other_formulas": [{"formula": "LaPd", "space_group": "Cmcm", "share_of_atoms": 0.5, "formation_energy_eV_per_atom": -0.844, "structure_is_from": "the Materials Project"}, {"formula": "La2PdPt", "space_group": "P2_1/m", "share_of_atoms": 0.5, "formation_energy_eV_per_atom": -1.068, "structure_is_from": "Alexandria"}], "energy_above_that_mixture_meV_per_atom": 1}, "structure": {"cell": {"a": 3.97, "b": 4.63, "c": 11.105}, "sites": [["La", "1a", 0, 0, 0], ["La", "1b", 0, 0.5, 0.2669], ["La", "1c", 0.5, 0, 0.5014], ["La", "1d", 0.5, 0.5, 0.7729], ["Pd", "1a", 0, 0, 0.7224], ["Pd", "1b", 0, 0.5, 0.5482], ["Pd", "1c", 0.5, 0, 0.2253], ["Pt", "1d", 0.5, 0.5, 0.0449]], "relaxed_in": "r²SCAN", "before_relaxation": {"source": "a calculated one from the Alexandria database", "space_group": "Pmm2", "cell": {"a": 3.977, "b": 4.646, "c": 11.148}, "sites": [["La", "1a", 0, 0, 0], ["La", "1b", 0, 0.5, 0.2668], ["La", "1c", 0.5, 0, 0.5005], ["La", "1d", 0.5, 0.5, 0.7731], ["Pd", "1a", 0, 0, 0.7221], ["Pd", "1b", 0, 0.5, 0.5476], ["Pd", "1c", 0.5, 0, 0.2251], ["Pt", "1d", 0.5, 0.5, 0.0445]]}}, "notes_on_the_results": {"notes": ["The relaxed crystal is itself among the listed phases, one from Alexandria.", "No lower state came from starting with parallel or opposed spins."]}, "run_times": {"relaxation_and_ground_state": ["The learned potential PET-MAD, first guess at the structure, which DFT may not use (8 atoms): 10 s on 4 vCPUs (AMD EPYC).", "r²SCAN single point, 11 runs (8 atoms): from 24 s (180 k-points, light settings) to 53 s (180 k-points, spin-polarised, light settings) on 4 vCPUs (Intel Xeon), summing to 8.1 min.", "r²SCAN relaxation (8 atoms, 192 k-points, 5 steps): 22 s on 16 vCPUs (Intel Xeon).", "r²SCAN single point with band energies (8 atoms, 210 k-points, bands at 210 k-points): 27 s on 16 vCPUs (Intel Xeon).", "r²SCAN single point with density of states (8 atoms, 120 k-points, 960-point k-mesh for the density of states): 24 s on 16 vCPUs (Intel Xeon).", "r²SCAN+SOC single point with density of states (8 atoms, 120 k-points, 960-point k-mesh for the density of states): 75 s on 16 vCPUs (Intel Xeon).", "Together these used 73 vCPU-minutes."]}}